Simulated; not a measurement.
{"formula": "Mg8Rh2Ga", "space_group": "C2/m", "property": "optical response and colour of a metal", "method": {"name": "r²SCAN", "program": "dft", "known_error": "In our tests on 21 metals, its reflectance near 633 nm missed the measured one by 4 percentage points in the median, but by 19 to 28 in copper, TiN and AuAl₂, and in an earlier test by 38 in VN."}, "notes": ["The spectrum is that of independent particles, without local fields or spin–orbit coupling. The free electrons' damping isn't calculated, but taken as 0.1 eV. The transitions between bands are smeared by 0.1 eV, and their lifetimes, which would smooth peaks and dips, are left out.", "A reflectance is a flat surface's at normal incidence, and the colour is that of its mirror reflection in daylight. They and ε are means over polarisations. The film is free-standing and has that mean ε, and the sunlight is AM1.5G. The sphere is far smaller than the wavelength, and a value for a range is a mean over photon energy.", "The lowest plasmon is taken as the first energy at which ε₁ rises through zero with an ε₂ under 2, or under 5 if that zero is sharp. The strongest peak of energy loss can lie far higher. Over 8 eV ε₁ often grazes zero, so the plasmon can be many eV wide, and another zero could have counted. Its energy hasn't been tested against measurement."], "values": {"unscreened_plasma_energy_of_free_electrons_eV": 4.02, "least_unscreened_plasma_energy_over_polarisations_eV": 3.58, "polarisation_of_plasmon_and_onset": "in the direction in which the crystal conducts best", "lowest_plasmon_eV": 12.92, "interband_onset_eV": null, "reflectance_percent": {"450 nm": 64, "550 nm": 67, "633 nm": 66, "650 nm": 66}, "permittivity_at_633_nm": {"ε1": -10, "ε2": 26}, "interband_ε2": {"0.5 eV": 69, "0.75 eV": 53, "1 eV": 41, "1.25 eV": 39, "1.5 eV": 36, "2 eV": 25, "3 eV": 12, "5 eV": 3.9}, "plasmonic_quality_−ε1/ε2_at_633_nm": 0.41, "colour_CIELAB": {"L*": 85, "a*": -1, "b*": 2, "C*": 2}, "sunlight_absorbed_by_an_opaque_piece_percent": 33, "daylight_through_a_10_nm_film_percent": 19, "width_of_hyperbolic_range_eV": 0.0, "absorption_of_a_small_sphere_in_water_um2_per_um3": {"400 to 700 nm": 14, "700 to 1350 nm": 3.7}, "mean_interband_ε2_from_800_to_2500_nm": 45}, "structure": {"cell": {"a": 14.424, "b": 4.466, "c": 6.802, "beta": 113.11}, "sites": [["Mg", "4i", 0.1204, 0, 0.4562], ["Mg", "4i", 0.1776, 0, 0.9223], ["Mg", "4i", 0.3348, 0, 0.7677], ["Mg", "4i", 0.4638, 0, 0.2681], ["Rh", "4i", 0.2941, 0, 0.3451], ["Ga", "2a", 0, 0, 0]], "relaxed_in": "r²SCAN", "starting_structure": "a calculated one from the Alexandria database"}, "ground_state": {"method": "r²SCAN", "program": "dft", "energy_above_hull_meV_per_atom": 49, "magnetic_order": "none"}, "notes_on_the_results": {"notes": ["The free electrons' plasma energy is 4.02 eV (4.2 along b, 4.2 at 43° from c and 3.6 at 20° from a). The plasmon is given for light polarised in the direction in which the crystal conducts best. That polarisation's ε₁ first rises through zero at 1.02 eV, but with an ε₂ of 35 that is too damped to count as a plasmon. The lowest zero that is sharp, or has little loss, is the plasmon at 12.92 eV.", "For light polarised in the direction in which the crystal conducts best, the ε₂ of the transitions between bands is already over 1 at 0.3 eV, the lowest energy that is looked at, so no onset is given. A clear window, in which it stays under 1 just above the plasmon, is looked for only where the plasmon lies under 5 eV.", "At 633 nm, depending on the polarisation, the reflectance runs from 64 to 68%, a contrast of 4 points.", "The absorption of a small sphere of it in water has no strong, clear peak between 0.5 and 5 eV, but rises to 126 μm² per μm³ by 5 eV. The sphere's plasmon needs ε₁ near −3.5 and a small ε₂.", "From 0.90 eV to 1.46 eV, ε₁ is negative for one polarisation and positive for another, and that is the widest of several such stretches. But to count as hyperbolic it has to be larger in size than ε₂ in both, and no such range is 0.05 eV wide. Within that stretch it comes nearest at 1.16 eV, where ε is −25 + 42i at 50° from c and 9.4 + 40i at 27° from a."]}, "run_times": {"this_property": ["r²SCAN single point with independent-particle optics (11 atoms, 320 k-points, 80-point k-mesh for the optics, 134 bands, k·p interpolation between the k-points): 37 s on 16 vCPUs (AMD EPYC)."]}}